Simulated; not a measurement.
{"formula": "Ca2CeThP4", "space_group": "P2/m", "property": "relaxed structure and formation energy", "method": {"name": "r²SCAN+rVV10", "program": "our DFT code", "known_error": "On compounds with a large volume per atom in our tests, it missed measured formation enthalpies by 0.06 eV per atom and volumes by 1.7% on average. Its competing phases and elements may have used any of our builds. Put on one zero, their energies agreed within 0.13 meV per atom in nine of ten, but about one magnetic run in fifty ended in another state."}, "notes": ["A learned potential took the relaxation's first steps, and DFT finished it. No distortion of lower symmetry was looked for, except any that an order of spins or orbitals brings, so the crystal may be unstable against one.", "The values with spin–orbit coupling rest on a further run, with no atom moved. All the others leave it out. In our tests on ThN and ThTe, the coupling raised the formation energy by 0.01 eV per atom in our DFT code, but by 0.06 and 0.03 in VASP.", "The hull is built from a list of measured and predicted phases of these elements, in the same method. Most of those were relaxed by a learned potential and then loosely by DFT, which in a few left the potential's cell as it was.", "In our tests the cohesive energies of Th to Cm missed by up to 1 eV per atom.", "A label such as Ca1 counts that element's sites, in the structure's order.", "Through its 6 P, Ca1 shares edges with 6 Ca, 4 Ce and 2 Th, and corners with 6 Th. Through its 6 P, Ca2 shares edges with 6 Ca, 2 Ce and 4 Th, and corners with 6 Ce. Through its 6 P, Ce shares edges with 6 Ca, 2 Ce and 4 Th, and corners with 6 Ca. Through its 6 P, Th shares edges with 6 Ca, 4 Ce and 2 Th, and corners with 6 Ca.", "Our list of phases has no other structure of this formula, so none was compared.", "r²SCAN leaves the 4f electron of trivalent Ce at the Fermi level, which can make an insulator a metal. A partly filled 4f shell has several states in r²SCAN, and a calculation can end in one that is up to 0.1 eV per atom above the lowest.", "Thorium has no stable isotope, so this crystal is radioactive."], "caution": "Some of these results are doubtful; see the notes after them.", "structure": {"cell": {"a": 7.091, "b": 4.159, "c": 7.199, "beta": 109.8}, "sites": [["Ca", "1a", 0, 0, 0], ["Ca", "1f", 0, 0.5, 0.5], ["Ce", "1e", 0.5, 0.5, 0], ["Th", "1g", 0.5, 0, 0.5], ["P", "2m", 0.2653, 0, 0.7588], ["P", "2n", 0.2618, 0.5, 0.2504]], "relaxed_in": "r²SCAN+rVV10", "before_relaxation": {"source": "a calculated one from the Alexandria database", "space_group": "P2/m", "cell": {"a": 7.105, "b": 4.173, "c": 7.226, "beta": 109.84}, "sites": [["Ca", "1a", 0, 0, 0], ["Ca", "1f", 0, 0.5, 0.5], ["Ce", "1e", 0.5, 0.5, 0], ["Th", "1g", 0.5, 0, 0.5], ["P", "2m", 0.2665, 0, 0.7588], ["P", "2n", 0.2629, 0.5, 0.2512]]}}, "values": {"formation_energy_eV_per_atom": -1.568, "energy_above_hull_meV_per_atom": 2, "cohesive_energy_eV_per_atom": 5.23, "band_gap_eV": 0.78, "gap_is_direct": false, "least_direct_gap_eV": 0.84, "density_g_per_cm3": 4.79, "volume_Å3_per_atom": 24.97, "magnetic_order": "none", "formation_energy_with_spin_orbit_eV_per_atom": -1.572, "band_gap_with_spin_orbit_eV": 0.71, "least_direct_gap_with_spin_orbit_eV": 0.78, "dimensions_of_bonding": 3, "is_polar": false, "nearest_neighbours_Å": {"Ce–P": 2.86, "Th–P": 2.89, "Ca–P": 2.96}, "neighbours": {"Ca1": "6 P at 2.96 Å [CaP₆ octahedron]", "Ca2": "6 P at 2.99 Å [CaP₆ octahedron]", "Ce": "6 P at 2.86 Å [CeP₆ octahedron, angles 86 to 94°]", "Th": "6 P at 2.89 Å [ThP₆ octahedron, angles 87 to 93°]", "P1": "2 Ce at 2.86 Å, 1 Th at 2.89 Å and 3 Ca (1 at 2.96 and 2 at 2.99 Å)", "P2": "1 Ce at 2.86 Å, 2 Th at 2.89 Å and 3 Ca (2 at 2.96 and 1 at 2.99 Å)"}, "lowest_mixture_of_other_formulas": [{"formula": "CaThP2", "space_group": "R-3m", "share_of_atoms": 0.5, "formation_energy_eV_per_atom": -1.625, "structure_is_from": "Alexandria"}, {"formula": "CaCe5P6", "space_group": "C2/m", "share_of_atoms": 0.3, "formation_energy_eV_per_atom": -1.667, "structure_is_from": "Alexandria"}, {"formula": "CaP", "space_group": "P-62m", "share_of_atoms": 0.2, "formation_energy_eV_per_atom": -1.288, "structure_is_from": "the Materials Project"}], "energy_above_that_mixture_meV_per_atom": 2}, "notes_on_the_results": {"notes": ["The formation energy is relative to fcc Ca, fcc Ce, fcc Th and black P (measured enthalpies usually start from red P or else from white P, which lies higher).", "No moments survive from a start with parallel spins.", "The band gap is indirect, from Γ to the zone-boundary point k = (0.5, 0, −0.5). The least direct gap lies at a point near k = (0.05, 0, −0.05). Here k is in the reciprocal axes of the conventional cell.", "At its size, the gap in r²SCAN+rVV10 is typically 20 to 40% too narrow, by our tests, and can be under half the real one.", "Its Ce comes out tetravalent, with no moment, which is doubtful in a compound without N, O, F or Cl: in our tests Ce was trivalent in all 30 such compounds that had a gap and a measured structure, though most of their formulas ask for that. So the real crystal, if it exists, may have moments on Ce, and then a narrower gap or none, whatever the method's usual error."]}, "run_times": {"relaxation_and_ground_state": ["The learned potential PET-MAD, first guess at the structure, which DFT may not use (8 atoms): 9 s on 4 vCPUs (AMD EPYC).", "Our DFT code, r²SCAN+rVV10 single point, 3 runs (8 atoms): from 11 s (54 k-points) to 14 s (210 k-points) on 4 vCPUs, summing to 37 s.", "Our DFT code, r²SCAN+rVV10 single point (8 atoms, 256 k-points): 6 s on 16 vCPUs (AMD EPYC).", "Our DFT code, r²SCAN+rVV10 relaxation (8 atoms, 96 k-points, 4 steps): 12 s on 16 vCPUs (Intel Xeon).", "Our DFT code, r²SCAN+rVV10 single point with band energies (8 atoms, 120 k-points, bands at 209 k-points): 11 s on 16 vCPUs (AMD EPYC).", "Our DFT code, r²SCAN+rVV10 single point with band energies, 2 runs (8 atoms, 120 k-points): 12 s (bands at 21 k-points) and 15 s (bands at 11 k-points) on 4 vCPUs.", "Our DFT code, r²SCAN+rVV10+SOC single point with band energies (8 atoms, 54 k-points, bands at 16 k-points): 11 s on 16 vCPUs (Intel Xeon).", "Together these used 16 vCPU-minutes."]}}